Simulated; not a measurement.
{"formula": "Sr2CuNpS5", "space_group": "Cmc2_1", "property": "Bader charges", "method": {"name": "r²SCAN, with Bader's analysis of the density", "program": "our DFT code", "known_error": "In our tests on over 100 crystals, our DFT code's and VASP's mean charges of an element differed by 0.01 e in the median, and by about 0.3 e at most, in perchlorates, where our DFT code's match a calculation with all the electrons."}, "notes": ["Sites are numbered by element in the order of the structure's list, and are given only where an element's atoms differ by 0.05 e or more.", "A Bader charge is not an oxidation state: in a salt it's usually smaller, and in an alloy it also counts how the atoms share the space.", "Our own script averages the atoms' charges, and gives any maximum of the density on a bond between two like atoms of a non-metal or metalloid to those atoms.", "The values leave out spin–orbit coupling.", "The remaining notes are on the crystal's structure and ground state.", "A partly filled 5f shell has several states in r²SCAN, and a calculation can end in one that is up to 0.1 eV per atom above the lowest, with another gap and another ranking of the magnetic orders.", "The ground state's moments on neptunium are the spins alone, without the orbital moments that spin–orbit coupling brings. The real moments on neptunium, and their order, may be quite different, or they may vanish.", "r²SCAN puts the filled 5f levels of neptunium too high and the empty ones too low, so the real gap may be much wider than r²SCAN's.", "r²SCAN can choose the wrong magnetic order, or give one to a crystal that really has none."], "values": {"mean_charges_e": {"Sr": 1.55, "Cu": 0.54, "Np": 1.99, "S": -1.13}, "charges_of_unlike_sites_e": {"S1": -0.87, "S2": -1.18, "S3": -1.12, "S4": -1.22, "S5": -1.24}, "mean_basin_volumes_Å3": {"Sr": 18.8, "Cu": 13.1, "Np": 18.4, "S": 28.5}}, "structure": {"cell": {"a": 4.006, "b": 17.054, "c": 12.376}, "sites": [["Sr", "4a", 0, 0.1111, 0], ["Sr", "4a", 0, 0.1173, 0.3608], ["Cu", "4a", 0, 0.4351, 0.2643], ["Np", "4a", 0, 0.1992, 0.6702], ["S", "4a", 0, 0.0491, 0.6729], ["S", "4a", 0, 0.2968, 0.0243], ["S", "4a", 0, 0.3035, 0.318], ["S", "4a", 0, 0.3511, 0.6785], ["S", "4a", 0, 0.501, 0.4218]], "relaxed_in": "r²SCAN", "starting_structure": "a calculated one from the Alexandria database"}, "ground_state": {"method": "r²SCAN", "program": "our DFT code", "energy_above_hull_meV_per_atom": 45, "magnetic_order": "antiferromagnetic"}, "run_times": {"this_property": ["Our DFT code, r²SCAN single point with Bader charges (18 atoms, 120 k-points, spin-polarised): 3.5 min on 16 vCPUs (Intel Xeon)."]}}